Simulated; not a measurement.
{"formula": "CoMn3N4", "space_group": "I-42m", "property": "orbital make-up of the electronic states", "method": {"name": "r²SCAN, with Löwdin's projections of the states", "program": "our DFT code", "known_error": "In our tests on 61 crystals, our DFT code and VASP agreed within 0.05 eV on a centre and 1 point on a share nine times in ten, but another choice of orbitals often changes a share by 10 to 60% of itself, and typically moves a centre by 0.1 eV, or by 0.3 for an early metal's d and 0.7 for a metal's p."}, "notes": ["Our DFT code projects the states on free atoms' orbitals, made orthogonal by Löwdin's method, and our own script averages over energy, so counts and shares are approximate.", "A shell's centre is the mean energy of the middle 80% of its filled states, over all its element's atoms, and its marks are the means around their 10% and 90% points. Its count includes its share of the bonds, so a formally empty shell has one too.", "What a shell has below the lowest energy that is counted, as in the 2s bands of N, O and F, is left out, so its count can be short.", "Energies are from the Fermi level, and states are counted down to −12 eV. A shell may have gaps between its marks, so its centre is a mean and needn't be a level. Weight in a distant band can pull a mark far out, and the centre too.", "Densities of states are of both spins, and are converged to about 5%, except beside narrow peaks and in dips. Those at the Fermi level are averaged over about 0.1 eV, so beside a steep edge they take in its tail.", "The rest of the states lies in shells that aren't named, such as most elements' outer s, or in no orbital, as between the atoms. Most metals' empty p shells aren't projected on, so their neighbours' counts and shares take in part of that weight.", "The remaining notes are on the crystal's structure and ground state.", "r²SCAN can give a metal moments that are too large, or that the real one lacks, and can choose the wrong order.", "r²SCAN's large moments on Mn made several metals' volumes over 5% too large in our tests.", "r²SCAN puts the magnetic metals Cr, Fe and Co too low in energy beside many of their compounds, so this crystal's energy above the hull may be too high."], "values": {"filled_shells": {"Co 3d": {"electrons_per_atom": 7.3, "centre_eV": -3.1, "lower_mark_eV": -6.0, "upper_mark_eV": -1.1}, "Mn 3d": {"electrons_per_atom": 5.2, "centre_eV": -3.8, "lower_mark_eV": -6.3, "upper_mark_eV": -1.2}, "N 2p": {"electrons_per_atom": 4.3, "centre_eV": -5.07, "lower_mark_eV": -6.7, "upper_mark_eV": -1.8}}, "states_at_the_fermi_level_per_eV_per_atom": 0.43, "mean_states_per_eV_per_atom_in_ranges_from_the_fermi_level": {"−1.5 to 0 eV": 0.42, "−0.3 to 0 eV": 0.38, "0 to 0.3 eV": 0.43, "0 to 1.5 eV": 0.67}, "shares_at_the_fermi_level_percent": {"Mn 3d": 37, "N 2p": 34, "Co 3d": 22, "the rest": 7}, "states_at_the_fermi_level_per_eV_per_atom_of_its_element": {"Co 3d": 0.75, "Mn 3d": 0.43, "N 2p": 0.29}}, "structure": {"cell": {"a": 4.422, "c": 8.905}, "sites": [["Co", "2a", 0, 0, 0], ["Mn", "2b", 0, 0, 0.5], ["Mn", "4d", 0, 0.5, 0.25], ["N", "8i", 0.2526, 0.2526, 0.377]], "relaxed_in": "r²SCAN", "starting_structure": "a calculated one from the Alexandria database"}, "ground_state": {"method": "r²SCAN", "program": "our DFT code", "energy_above_hull_meV_per_atom": 93, "magnetic_order": "ferrimagnetic"}, "notes_on_the_results": {"notes": ["Within 1.5 eV of the Fermi level the density of states, per eV and atom and averaged over about 0.1 eV, is highest (0.92) at +0.80 eV. Within 1.5 eV of the Fermi level it is lowest (0.26) at −0.45 eV."]}, "run_times": {"this_property": ["Our DFT code, r²SCAN single point with density of states (8 atoms, 9×9×9 k-mesh, 17×17×17 k-mesh for the density of states, spin-polarised): 48 s on 16 vCPUs (AMD EPYC)."]}}